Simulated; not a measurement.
{"formula": "BaCa2Zr2O7", "space_group": "Imm2", "property": "effective masses", "method": {"name": "r²SCAN without spin–orbit coupling or phonons, as the bare bands' conductivity masses, averaged over each edge's carriers at 300 K", "program": "The DFT code and BoltzTraP2 26.3.1", "known_error": "In our tests against HSE06 with spin–orbit coupling, r²SCAN's mean masses were 8% off for the electrons of 12 semiconductors and 13% off for the holes of nine, which were mostly too light."}, "notes": ["A carrier's mass is the harmonic mean over directions.", "The distance to the next band is the least at one k-point, among the states within 0.1 eV of the edge.", "Values are capped at 50 mₑ. A heavier mass is only rough, and the interpolation's noise can make it far too light.", "Coordinates of k are in the reciprocal axes of the conventional cell.", "The remaining notes are on the crystal's structure and ground state.", "The gap in r²SCAN is typically 20 to 30% too narrow, by our tests."], "structure": {"cell": {"a": 4.332, "b": 18.405, "c": 4.399}, "sites": [["Ba", "2a", 0, 0, 0], ["Ca", "4d", 0, 0.252, 0.4727], ["Zr", "4d", 0, 0.3898, 0.9941], ["O", "2b", 0, 0.5, 0.9494], ["O", "4d", 0, 0.1137, 0.472], ["O", "4d", 0, 0.2766, 0.9712], ["O", "4d", 0, 0.3867, 0.4623]], "relaxed_in": "r²SCAN", "starting_structure": "a calculated one from the Alexandria database"}, "values": {"electron_mass_mₑ": 0.71, "electron_masses_by_direction_mₑ": {"along c": 0.48, "along a": 0.53, "along b": 3.9}, "electron_density_of_states_mass_mₑ": 0.91, "effective_density_of_conduction_states_at_300_K_per_cm3": 2.2e+19, "conduction_bottom_at": "Γ", "distance_to_the_next_conduction_band_eV": 0.12, "hole_mass_mₑ": 1.9, "hole_masses_by_direction_mₑ": {"along c": 1.2, "along a": 1.3, "along b": "over 50"}, "hole_density_of_states_mass_mₑ": 4.0, "effective_density_of_valence_states_at_300_K_per_cm3": 2e+20, "valence_top_at": "zone-boundary point k = (0.5, 0.5, 0.5)", "distance_to_the_next_valence_band_eV": 0.0}, "ground_state": {"method": "r²SCAN", "program": "dft", "energy_above_hull_meV_per_atom": 105, "magnetic_order": "none"}, "notes_on_the_results": {"notes": ["Holes, whose edge lies at the zone-boundary point k = (0.5, 0.5, 0.5): 1.21 mₑ along c, 1.34 along a and 82000 along b, with a harmonic mean of 1.91. Their density-of-states mass, with all bands and valleys, is 3.96 mₑ. At the edge's own wavevector, the next band lies 0.03 eV lower. Among the states within 0.1 eV of the edge, that vertical distance falls to zero."]}, "run_times": {"this_property": ["r²SCAN single point with band energies, 2 runs (12 atoms, 64 k-points): 9 s (bands at 1 k-point) and 20 s (bands at 62 k-points) on 4 vCPUs (AMD EPYC).", "r²SCAN single point with band energies, 4 runs (12 atoms, 64 k-points): from 18 s (bands at 184 k-points) to 24 s (bands at 320 k-points) on 16 vCPUs (AMD EPYC), summing to 82 s.", "BoltzTraP2, band interpolation and Boltzmann transport (12 atoms, 4 bands, 457 irreducible k-points): 6 s on 4 vCPUs (AMD EPYC).", "Together these used 24 vCPU-minutes."]}}